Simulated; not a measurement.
{"formula": "La2Pd6GaB", "space_group": "Pmmn", "property": "orbital make-up of the electronic states", "method": {"name": "r²SCAN, with Löwdin's projections of the states", "program": "our DFT code", "known_error": "In our tests on 61 crystals, our DFT code and VASP agreed within 0.05 eV on a centre and 1 point on a share nine times in ten, but another choice of orbitals often changes a share by 10 to 60% of itself, and typically moves a centre by 0.1 eV, or by 0.3 for an early metal's d and 0.7 for a metal's p."}, "notes": ["Our DFT code projects the states on free atoms' orbitals, made orthogonal by Löwdin's method, and our own script averages over energy, so counts and shares are approximate.", "A shell's centre is the mean energy of the middle 80% of its filled states, over all its element's atoms, and its marks are the means around their 10% and 90% points. Its count includes its share of the bonds, so a formally empty shell has one too.", "Energies are from the Fermi level, and states are counted down to −12 eV, or −17 for La 5d, Ga 4s, Ga 4p and B 2p. A shell may have gaps between its marks, so its centre is a mean and needn't be a level. Weight in a distant band can pull a mark far out, and the centre too.", "Densities of states are of both spins, and are converged to about 5%, except beside narrow peaks and in dips. Those at the Fermi level are averaged over about 0.1 eV, so beside a steep edge they take in its tail.", "The rest of the states lies in shells that aren't named, such as most elements' outer s, or in no orbital, as between the atoms. Most metals' empty p shells aren't projected on, so their neighbours' counts and shares take in part of that weight.", "The d shell of La is wide enough to take in part of the neighbours' states, so its weight in the filled states and at the Fermi level can be too high.", "The f shell of La is empty in the free atom, so its count is mixed in from other states, and its weight in the filled states and at the Fermi level depends much on the projection."], "values": {"filled_shells": {"La 5d": {"electrons_per_atom": 1.9, "centre_eV": -2.89, "lower_mark_eV": -5.3, "upper_mark_eV": -0.4}, "La 4f": {"electrons_per_atom": 0.2, "centre_eV": -2.52, "lower_mark_eV": -4.4, "upper_mark_eV": -0.4}, "Pd 4d": {"electrons_per_atom": 9.2, "centre_eV": -3.43, "lower_mark_eV": -5.1, "upper_mark_eV": -2.1}, "Ga 4s": {"electrons_per_atom": 1.2, "centre_eV": -7.02, "lower_mark_eV": -7.9, "upper_mark_eV": -3.1}, "Ga 4p": {"electrons_per_atom": 2.3, "centre_eV": -2.65, "lower_mark_eV": -5.0, "upper_mark_eV": -0.5}, "B 2p": {"electrons_per_atom": 2.5, "centre_eV": -4.42, "lower_mark_eV": -6.1, "upper_mark_eV": -0.5}}, "states_at_the_fermi_level_per_eV_per_atom": 0.42, "mean_states_per_eV_per_atom_in_ranges_from_the_fermi_level": {"−1.5 to 0 eV": 0.34, "−0.3 to 0 eV": 0.38, "0 to 0.3 eV": 0.49, "0 to 1.5 eV": 0.49}, "shares_at_the_fermi_level_percent": {"Pd 4d": 26, "La 5d": 24, "Ga 4p": 16, "B 2p": 12, "La 4f": 3, "the rest": 18}, "states_at_the_fermi_level_per_eV_per_atom_of_its_element": {"La 5d": 0.51, "La 4f": 0.064, "Pd 4d": 0.18, "Ga 4s": 0.019, "Ga 4p": 0.68, "B 2p": 0.5}}, "structure": {"origin_choice": 2, "cell": {"a": 5.764, "b": 8.735, "c": 7.316}, "sites": [["La", "4e", 0.25, 0.5301, 0.2169], ["Pd", "4e", 0.25, 0.5084, 0.6521], ["Pd", "4f", 0.0135, 0.25, 0.5122], ["Pd", "4f", 0.5057, 0.25, 0.1028], ["Ga", "2a", 0.25, 0.25, 0.8221], ["B", "2b", 0.25, 0.75, 0.6848]], "relaxed_in": "r²SCAN", "starting_structure": "a calculated one from the Alexandria database"}, "ground_state": {"method": "r²SCAN", "program": "our DFT code", "energy_above_hull_meV_per_atom": 68, "magnetic_order": "none"}, "notes_on_the_results": {"notes": ["Within 1.5 eV of the Fermi level the density of states, per eV and atom and averaged over about 0.1 eV, is highest (0.69) at +1.30 eV. Within 1.5 eV of the Fermi level it is lowest (0.21) at −1.15 eV."]}, "run_times": {"this_property": ["Our DFT code, r²SCAN single point with density of states (20 atoms, 120 k-points, 864-point k-mesh for the density of states): 2.5 min on 16 vCPUs (Intel Xeon)."]}}